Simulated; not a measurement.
{"formula": "Ba2RhPaO6", "space_group": "Fm-3m", "property": "orbital make-up of the electronic states", "method": {"name": "r²SCAN, with Löwdin's projections of the states", "program": "our DFT code", "known_error": "In our tests on 61 crystals, our DFT code and VASP agreed within 0.05 eV on a centre and 1 point on a share nine times in ten, but another choice of orbitals often changes a share by 10 to 60% of itself, and typically moves a centre by 0.1 eV, or by 0.3 for an early metal's d and 0.7 for a metal's p."}, "notes": ["Our DFT code projects the states on free atoms' orbitals, made orthogonal by Löwdin's method, and our own script averages over energy, so counts and shares are approximate.", "A shell's centre is the mean energy of the middle 80% of its filled states, over all its element's atoms, and its marks are the means around their 10% and 90% points. Its count includes its share of the bonds, so a formally empty shell has one too.", "What a shell has below the lowest energy that is counted, as in the 2s bands of N, O and F, is left out, so its count can be short.", "Energies are from the valence-band top, and states are counted down to −12 eV, or −17 for Ba 5p. A shell may have gaps between its marks, so its centre is a mean and needn't be a level. Weight in a distant band can pull a mark far out, and the centre too.", "In reality the 5f states of Pa are much changed by spin–orbit coupling and by correlation, which are left out, so their figures are only a rough guide.", "The shares of the highest filled and the lowest empty state are means over any states that are degenerate with them. Those within 0.3 eV can differ, since a flatter band nearby can outweigh that state.", "The rest of the states lies in shells that aren't named, such as most elements' outer s, or in no orbital, as between the atoms. Most metals' empty p shells aren't projected on, so their neighbours' counts and shares take in part of that weight.", "The empty d shell of Ba is projected on for the shares, and not for the counts.", "The d shells of Ba and Pa are wide enough to take in part of the neighbours' states, so their weight in the filled states can be too high.", "These states are calculated without spin–orbit coupling, which would split Ba 5p.", "The remaining notes are on the crystal's structure and ground state.", "Few compounds of Pa have been made, so a missing competing phase is likelier than usual.", "Where empty 5f levels set the gap, that in r²SCAN can be far narrower than a hybrid functional's, and we haven't tested it against measurement.", "With spin–orbit coupling a gap in r²SCAN is usually too narrow, so it needn't be nearer the real one than the gap without."], "values": {"filled_shells": {"Ba 5p": {"electrons_per_atom": 5.9, "centre_eV": -12.29, "lower_mark_eV": -12.5, "upper_mark_eV": -11.4}, "Rh 4d": {"electrons_per_atom": 7.2, "centre_eV": -2.27, "lower_mark_eV": -5.4, "upper_mark_eV": -0.2}, "Pa 6d": {"electrons_per_atom": 1.7, "centre_eV": -4.26, "lower_mark_eV": -5.7, "upper_mark_eV": -2.0}, "Pa 5f": {"electrons_per_atom": 1.6, "centre_eV": -3.14, "lower_mark_eV": -4.6, "upper_mark_eV": -0.9}, "O 2p": {"electrons_per_atom": 4.8, "centre_eV": -3.47, "lower_mark_eV": -5.3, "upper_mark_eV": -1.7}}, "shares_within_0.3_eV_of_the_valence_band_top_percent": {"Rh 4d": 63, "O 2p": 32, "Pa 5f": 2, "Ba 5d": 2, "the rest": 1}, "shares_within_0.3_eV_of_the_conduction_band_bottom_percent": {"Pa 5f": 51, "Rh 4d": 29, "O 2p": 11, "Ba 5d": 1, "Pa 6d": 1, "the rest": 6}, "shares_of_the_highest_filled_state_percent": {"Rh 4d": 62, "O 2p": 36, "Ba 5d": 1, "the rest": 1}, "shares_of_the_lowest_empty_state_percent": {"Pa 5f": 95, "Ba 5d": 4, "the rest": 1}}, "structure": {"cell": {"a": 8.407}, "sites": [["Ba", "8c", 0.25, 0.25, 0.25], ["Rh", "4a", 0, 0, 0], ["Pa", "4b", 0.5, 0.5, 0.5], ["O", "24e", 0.2436, 0, 0]], "relaxed_in": "r²SCAN", "starting_structure": "a calculated one from the Alexandria database"}, "ground_state": {"method": "r²SCAN", "program": "our DFT code", "energy_above_hull_meV_per_atom": 0, "magnetic_order": "none"}, "notes_on_the_results": {"notes": ["The highest energy at which Ba 5p holds most of the states is −12.09 eV, and the next band begins 5.95 eV above that."]}, "run_times": {"this_property": ["Our DFT code, r²SCAN single point with density of states, 2 runs (10 atoms, 5×5×5 k-mesh, 12×12×12 k-mesh for the density of states): 4 to 6 s each on 16 vCPUs (AMD EPYC).", "Of these, the runs added for the analysis of the shells (methods run: r²SCAN) used 64 vCPU-seconds.", "Of these, the runs added for the analysis of the band edges (methods run: r²SCAN) used 96 vCPU-seconds.", "A calculation may also rest on runs that weren't added for it."]}}